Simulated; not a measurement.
{"formula": "C6H21BN3P", "space_group": "Cc", "property": "band gap under pressure", "method": {"name": "r²SCAN+rVV10, from cells of slightly less and more volume with the shape and atoms relaxed, at 0 K", "program": "dft", "known_error": "In our tests of r²SCAN on nine mostly stiff crystals without moments, the gap's dE/d ln V was on average 1.0 eV from the measured one and its dE/dP 7 meV per GPa, though a soft crystal's error per GPa can be many times that."}, "notes": ["Its molecules, chains or layers are only weakly bound to one another, so the modulus, and any slope per GPa, is rough.", "The remaining notes are on the crystal's structure and ground state.", "In a crystal of molecules, the gap in r²SCAN+rVV10 was typically 35 to 45% narrower than by G₀W₀ in our tests."], "values": {"gap_slope_with_pressure_meV_per_GPa": 283, "gap_slope_with_log_volume_eV": -2.86, "least_direct_gap_slope_with_log_volume_eV": -3.04, "hydrostatic_bulk_modulus_GPa": 10.1}, "structure": {"cell": {"a": 12.834, "b": 10.785, "c": 7.547, "beta": 98.08}, "sites": [["C", "4a", 0, 0.038, 0], ["C", "4a", 0.0618, 0.276, 0.7391], ["C", "4a", 0.0674, 0.4247, 0.9833], ["C", "4a", 0.2232, 0.1138, 0.3701], ["C", "4a", 0.3025, 0.2034, 0.124], ["C", "4a", 0.3126, 0.4544, 0.4127], ["H", "4a", -0.0002, 0.0529, 0.4358], ["H", "4a", 0.0348, 0.1836, 0.6966], ["H", "4a", 0.035, 0.504, 0.9027], ["H", "4a", 0.0324, 0.3417, 0.633], ["H", "4a", 0.0485, 0.4357, 0.1186], ["H", "4a", 0.0744, 0.0842, 0.9904], ["H", "4a", 0.1528, 0.4248, 0.989], ["H", "4a", 0.1479, 0.277, 0.7559], ["H", "4a", 0.1486, 0.1623, 0.3281], ["H", "4a", 0.2185, 0.0216, 0.308], ["H", "4a", 0.2228, 0.2342, 0.0712], ["H", "4a", 0.2337, 0.1025, 0.5148], ["H", "4a", 0.2478, 0.4032, 0.3371], ["H", "4a", 0.2954, 0.4671, 0.55], ["H", "4a", 0.3189, 0.1179, 0.0545], ["H", "4a", 0.3168, 0.2572, 0.7283], ["H", "4a", 0.3175, 0.454, 0.8525], ["H", "4a", 0.3577, 0.2742, 0.0936], ["H", "4a", 0.3842, 0.0894, 0.7222], ["H", "4a", 0.474, 0.2404, 0.7883], ["H", "4a", 0.4931, 0.4766, 0.6419], ["B", "4a", 0.3945, 0.1999, 0.7008], ["P", "4a", 0.4097, 0.2369, 0.4592], ["N", "4a", 0.0269, 0.3065, 0.9098], ["N", "4a", 0.31, 0.184, 0.3163], ["N", "4a", 0.4121, 0.3896, 0.4089]], "relaxed_in": "r²SCAN+rVV10", "starting_structure": "a measured one from the Crystallography Open Database"}, "ground_state": {"method": "r²SCAN+rVV10", "program": "dft", "energy_above_hull_meV_per_atom": 189, "band_gap_eV": 5.1, "magnetic_order": "none"}, "notes_on_the_results": {"notes": ["With 2% less and more volume (steps of 0.02 in ln V), and the shape and atoms relaxed, the pressure changes by +0.22 and −0.18 GPa, which is a bulk modulus of 10.1 GPa. Each 1% of volume changes a by 0.26%, b by 0.38% and c by 0.34%, and the angles too.", "The r²SCAN+rVV10 gap changes by +57 meV when squeezed and by −57 meV when stretched, so dE/d ln V is −2.86 eV and dE/dP is 282.8 meV per GPa.", "The least direct gap changes by +61 meV when squeezed and by −60 meV when stretched, so its dE/d ln V is −3.04 eV and its dE/dP is 300.0 meV per GPa.", "The remaining notes are on the crystal's structure and ground state.", "Its volume ends 7% smaller than in the measured structure from which it began. The calculation leaves out thermal and zero-point expansion."]}, "run_times": {"this_property": ["r²SCAN+rVV10 relaxation in a fixed cell, 9 runs (64 atoms, 80 k-points): from 29 s (2 steps) to 2.6 min (8 steps) on 16 vCPUs, summing to 11 min.", "r²SCAN+rVV10 single point with band energies, 3 runs (64 atoms, 24 k-points): from 22 s (bands at 37 k-points) to 29 s (bands at 30 k-points) on 16 vCPUs, summing to 75 s.", "Together these used 3.2 vCPU-hours."]}}